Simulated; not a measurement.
{"formula": "Ba2ZnP2", "space_group": "Ibam", "property": "phonon spectrum", "method": {"name": "harmonic phonons by finite displacements in r²SCAN+rVV10", "program": "The DFT code for the forces and phonopy 4.13 for the interpolation, with our own scripts for the force constants and sums", "known_error": "In our tests of r²SCAN on insulators without moments, the highest optical frequency at Γ, without any longitudinal shift, was typically 1.3% from the measured one (91 crystals) and the entropy at 298 K 1.2% (62), with nine in ten within about 6 and 4%, but one soft polar mode was 30% too low."}, "notes": ["The force constants are from frozen waves at 5 distinct wavevectors, on a superlattice that is at least 12 Å across.", "The LO–TO splitting is from Born charges and ε∞ found by perturbation theory with r²SCAN.", "The optical frequencies at Γ are without the shift of the longitudinal modes.", "The sums over the modes are given whether or not the crystal survives to each temperature, and leave out anharmonicity and thermal expansion.", "An instability between the calculated wavevectors could be missed, as could a weak one to a uniform strain.", "The Debye temperature is that of a Debye spectrum with the same mean frequency, and can lie far from the usual one, which rests on the sound waves.", "The dispersion's lines are in the reciprocal axes of the conventional cell, and run from Γ up to the wave that doubles the primitive cell. A point with * is interpolated, which is least sure for the lowest branches, and can make a real mode imaginary. At ζ = 0 the longitudinal modes have their shift for that direction.", "Wavevectors q are in the reciprocal axes of the conventional cell. After ≡ comes the shortest equivalent one."], "caution": "The crystal's structure or ground state is in some doubt; see the notes after the results.", "values": {"has_imaginary_modes": false, "highest_frequency_cm-1": 287, "optical_frequencies_at_gamma_cm-1": [68, 68, 77, 77, 80, 81, 86, 87, 106, 110, 134, 135, 138, 140, 144, 166, 172, 182, 182, 195, 218, 228, 231, 232, 246, 267, 277], "highest_longitudinal_frequency_at_gamma_cm-1": 283, "frequencies_at_zone_boundary_cm-1": {"q = (0, 0, 1) ≡ (0, 1, 0)": [34, 34, 52, 52, 56, 66, 72, 75, 85, 89, 101, 112, 116, 131, 134, 140, 140, 142, 157, 171, 173, 194, 201, 216, 218, 233, 250, 260, 275, 283], "q = (1/2, 1/2, 0)": [50, 51, 52, 56, 60, 68, 72, 82, 86, 89, 90, 103, 120, 132, 136, 141, 144, 148, 165, 184, 191, 200, 200, 221, 226, 228, 246, 259, 280, 287], "q = (0, 1/2, 1/2)": [52, 52, 58, 58, 64, 64, 80, 80, 88, 88, 95, 95, 135, 135, 140, 140, 142, 142, 164, 164, 169, 169, 222, 222, 237, 237, 260, 260, 273, 273], "q = (1/2, 0, 1/2)": [56, 56, 62, 62, 70, 70, 71, 71, 80, 80, 103, 103, 139, 139, 142, 142, 151, 151, 162, 162, 173, 173, 228, 228, 236, 236, 251, 251, 277, 277]}, "dispersion_cm-1": {"(ζ, 0, 0)": {"ζ = 0": [0, 0, 0, 68, 68, 77, 77, 80, 81, 86, 87, 106, 110, 134, 138, 140, 144, 163, 166, 172, 182, 195, 202, 218, 228, 232, 246, 267, 272, 277], "ζ = 1/2*": [47, 48, 54, 57, 62, 68, 71, 77, 85, 87, 94, 106, 119, 132, 132, 144, 144, 149, 165, 181, 192, 200, 202, 222, 224, 231, 246, 255, 282, 284], "ζ = 1": [34, 34, 52, 52, 56, 66, 72, 75, 85, 89, 101, 112, 116, 131, 134, 140, 140, 142, 157, 171, 173, 194, 201, 216, 218, 233, 250, 260, 275, 283]}, "(0, ζ, 0)": {"ζ = 0": [0, 0, 0, 68, 68, 77, 79, 80, 81, 86, 87, 106, 110, 134, 135, 138, 140, 153, 166, 182, 182, 183, 195, 218, 228, 231, 246, 267, 277, 283], "ζ = 1/2*": [21, 25, 52, 59, 62, 67, 73, 76, 79, 91, 97, 109, 114, 133, 133, 140, 141, 148, 161, 176, 178, 190, 198, 217, 223, 231, 249, 264, 276, 283], "ζ = 1": [34, 34, 52, 52, 56, 66, 72, 75, 85, 89, 101, 112, 116, 131, 134, 140, 140, 142, 157, 171, 173, 194, 201, 216, 218, 233, 250, 260, 275, 283]}, "(0, 0, ζ)": {"ζ = 0": [0, 0, 0, 68, 68, 77, 77, 80, 81, 86, 87, 106, 123, 134, 135, 138, 140, 144, 166, 172, 182, 182, 218, 228, 231, 232, 246, 267, 277, 281], "ζ = 1/2*": [47, 48, 55, 63, 63, 68, 78, 84, 85, 87, 92, 101, 132, 139, 140, 140, 142, 142, 162, 164, 166, 172, 221, 224, 236, 239, 260, 260, 269, 276], "ζ = 1": [34, 34, 52, 52, 56, 66, 72, 75, 85, 89, 101, 112, 116, 131, 134, 140, 140, 142, 157, 171, 173, 194, 201, 216, 218, 233, 250, 260, 275, 283]}}, "density_of_states": {"bin_width_cm-1": 20, "percent_of_modes": [0, 2, 9, 16, 10, 4, 8, 12, 8, 3, 2, 10, 6, 5, 2]}, "mean_frequency_cm-1": 145, "mean_frequency_by_element_cm-1": {"Ba": 83, "Zn": 143, "P": 207}, "debye_temperature_of_the_mean_frequency_K": 278, "widest_gap_cm-1": 0, "zero_point_energy_meV_per_atom": 27.0, "vibrational_free_energy_meV_per_atom": {"50 K": 26, "100 K": 21, "200 K": -2, "298 K": -37, "600 K": -185, "1000 K": -442}, "vibrational_entropy_J_per_K_mol_atoms": {"50 K": 5.5, "100 K": 14.8, "200 K": 28.9, "298 K": 38.1, "600 K": 55.1, "1000 K": 67.7}, "isochoric_heat_capacity_J_per_K_mol_atoms": {"50 K": 9.5, "100 K": 17.3, "200 K": 22.4, "298 K": 23.7, "600 K": 24.6, "1000 K": 24.8}, "isochoric_specific_heat_at_298_K_J_per_g_K": 0.295, "mean_on_site_force_constant_N_per_m": {"Ba": 65, "Zn": 90, "P": 84}, "rms_displacement_along_one_axis_at_298_K_Å": {"Ba": 0.11, "Zn": 0.107, "P": 0.103}, "rms_displacement_along_one_axis_at_0_K_Å": {"Ba": 0.041, "Zn": 0.047, "P": 0.055}, "rms_displacement_by_axis_at_298_K_Å": {"Ba": {"a": 0.113, "b": 0.106, "c": 0.11}, "Zn": {"a": 0.105, "b": 0.112, "c": 0.102}, "P": {"a": 0.107, "b": 0.102, "c": 0.098}}}, "structure": {"cell": {"a": 6.747, "b": 13.142, "c": 6.366}, "sites": [["Ba", "8j", 0.1922, 0.36, 0], ["Zn", "4a", 0, 0, 0.25], ["P", "8j", 0.1978, 0.1052, 0]], "relaxed_in": "r²SCAN+rVV10", "starting_structure": "a calculated one, made by putting other elements into a structure from the Materials Project or the Crystallography Open Database and relaxing it with the learned potential PET-OMat"}, "ground_state": {"method": "r²SCAN+rVV10", "program": "dft", "energy_above_hull_meV_per_atom": 0, "magnetic_order": "none"}, "notes_on_the_results": {"notes": ["The zone's boundary is listed only where a wave doubles the cell. The softest mode there has 64% of its kinetic energy on Ba, 20% on Zn and 16% on P, and moves the atoms mostly along c.", "The spectrum has no gap wider than 6 cm⁻¹.", "The remaining notes are on the crystal's structure and ground state.", "At its size, the gap in r²SCAN+rVV10 is typically 20 to 40% too narrow, by our tests, and can be under half the real one."]}, "run_times": {"this_property": ["r²SCAN+rVV10 single point, 42 runs: from 10 s (10 atoms, 256 k-points) to 1.8 min (20 atoms, 128 k-points) on 16 vCPUs, summing to 33 min.", "r²SCAN DFPT permittivity and Born charges with their ground state (10 atoms, 75 k-points, 400-point k-mesh for the density and further k-points of its own for the field's response): 56 s on 16 vCPUs (AMD EPYC).", "phonopy, phonon spectrum and thermal properties from given force constants (10 atoms): 3 s on 4 vCPUs (AMD EPYC).", "phonopy, phonon density of states from given force constants (10 atoms): 2 s on 4 vCPUs (AMD EPYC).", "phonopy, phonon dispersion from given force constants (10 atoms): 2 s on 4 vCPUs (AMD EPYC).", "Together these used 9.2 vCPU-hours."]}}